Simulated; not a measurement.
{"formula": "IrCuZn3", "space_group": "C2/m", "property": "electric field gradients and quadrupole couplings", "method": {"name": "r²SCAN", "program": "dft", "known_error": "These runs use's own PAW data, which differ from the ground state's."}, "notes": ["The gradients are for atoms at rest. Vzz is the tensor's principal value of largest size. A coupling is the size of eQVzz/h, for the isotope's tabulated quadrupole moment Q (Stone, IAEA, INDC(NDS)-0833, 2021). A site's number counts its element's sites in the structure's order.", "Spin–orbit coupling is left out, which can move the gradients at and beside Ir. In our tests it moved some heavy elements' by next to nothing, and Bi's in Bi₂Se₃ by over half."], "caution": "Some of these results are doubtful; see the notes after them.", "values": {"sites": {"Ir": {"Vzz_1e21_V_per_m2": -2.15, "asymmetry": 0.62, "Vzz_axis": "at 78° to its shortest bond (to Zn)", "isotope": "191Ir", "quadrupole_coupling_size_MHz": 42.4, "highest_NQR_line_MHz": 22.5}, "Cu": {"Vzz_1e21_V_per_m2": 1.67, "asymmetry": 0.35, "isotope": "63Cu", "quadrupole_coupling_size_MHz": 8.9, "highest_NQR_line_MHz": 4.54}, "Zn1": {"Vzz_1e21_V_per_m2": -5.8, "asymmetry": 0.25, "isotope": "67Zn", "quadrupole_coupling_size_MHz": 17.1, "highest_NQR_line_MHz": 5.07}, "Zn2": {"Vzz_1e21_V_per_m2": -5.01, "asymmetry": 0.87, "isotope": "67Zn", "quadrupole_coupling_size_MHz": 14.8, "highest_NQR_line_MHz": 3.99}, "Zn3": {"Vzz_1e21_V_per_m2": -3.88, "asymmetry": 0.94, "isotope": "67Zn", "quadrupole_coupling_size_MHz": 11.5, "highest_NQR_line_MHz": 3.06}}}, "structure": {"cell": {"a": 12.38, "b": 4.249, "c": 5.155, "beta": 101.02}, "sites": [["Ir", "4i", 0.1896, 0, 0.1355], ["Cu", "4i", 0.4033, 0, 0.5801], ["Zn", "4i", 0.0024, 0, 0.7503], ["Zn", "4i", 0.205, 0, 0.6387], ["Zn", "4i", 0.3948, 0, 0.0835]], "relaxed_in": "r²SCAN", "starting_structure": "a calculated one from the Alexandria database"}, "ground_state": {"method": "r²SCAN", "program": "dft", "energy_above_hull_meV_per_atom": 69, "magnetic_order": "none"}, "notes_on_the_results": {"notes": ["By Löwdin's projections in the DFT code, Ir's d orbitals hold 8.60 electrons, and dxy + dx²−y² − (dxz + dyz)/2 − dz² is +0.03, with z along the axis of Vzz. These counts move charge from anions to cations, so they compare only between sites with like neighbours, and to about 0.03 electron. A positive imbalance makes Vzz more positive, but uneven p orbitals, which aren't counted, often outweigh it.", "The gradient at Ir is less sure than the known error says.", "At Cu, Zn1, Zn2 and Zn3, a coarser mesh of k-points may change the gradient by up to a quarter, or by 0.04 × 10²¹ V/m² where it is small.", "Where the asymmetry is near 1, Vzz's sign and axis say little."]}, "run_times": {"this_property": ["r²SCAN single point with electric field gradients (10 atoms, 3,456 k-points): 92 s on 16 vCPUs (Intel Xeon).", "r²SCAN single point with electric field gradients on a coarser k-mesh as a check (10 atoms, 1,452 k-points): 1.7 min on 4 vCPUs (Intel Xeon).", "r²SCAN single point (10 atoms, 720 k-points): 38 s on 16 vCPUs (Intel Xeon).", "Together these used 41 vCPU-minutes."]}}